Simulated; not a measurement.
{"formula": "Rb2CeYSe4", "space_group": "P2/m", "property": "refractive index and optical absorption", "method": {"name": "r²SCAN+rVV10 by independent particles, moved to HSE06's gap, without excitons, local fields, phonons or spin–orbit coupling", "program": "dft", "known_error": "We have no test on magnets, and in our tests on 54 other crystals with direct gaps over 1.2 eV, it missed the refractive index measured below the gap by 3% on average."}, "notes": ["Spin–orbit coupling, which is left out, splits a partly filled f shell, and may change the gap and this spectrum markedly.", "The onsets share the error of HSE06's gap. We have no test on such magnets, and in our tests on 44 magnetic insulators of 3d metals HSE06 missed the measured gap by 0.7 eV on average.", "The remaining notes are on the crystal's structure and ground state.", "r²SCAN leaves the 4f electron of trivalent Ce at the Fermi level, which can make an insulator a metal. A partly filled 4f shell has several states in r²SCAN, and a calculation can end in one that is up to 0.1 eV per atom above the lowest.", "r²SCAN+rVV10 can choose the wrong magnetic order, or give one to a crystal that really has none."], "caution": "Some of these results are doubtful; see the notes after them.", "values": {"refractive_index_at_long_wavelengths": 2.08, "electronic_permittivity": 4.33, "refractive_index_at_589_nm": 2.15, "refractive_index_at_589_nm_by_polarisation": {"perpendicular to the ab plane": 2.08, "along b": 2.18, "along a": 2.19}, "birefringence_at_long_wavelengths": 0.089, "birefringence_at_589_nm": 0.106, "abbe_number": 21, "onset_of_direct_absorption_at_1_per_μm_eV": 3.01, "onset_above_band_gap_eV": 0.15, "onset_of_direct_absorption_at_10_per_μm_eV": 4.89, "direct_absorption_at_589_nm_per_μm": 0, "efficiency_of_an_ideal_solar_cell_0.5_μm_thick_by_direct_absorption_percent": 2.8}, "structure": {"cell": {"a": 7.445, "b": 4.296, "c": 8.269, "beta": 107.42}, "sites": [["Rb", "1a", 0, 0, 0], ["Rb", "1e", 0.5, 0.5, 0], ["Ce", "1f", 0, 0.5, 0.5], ["Y", "1g", 0.5, 0, 0.5], ["Se", "2m", 0.2427, 0, 0.7018], ["Se", "2n", 0.2751, 0.5, 0.3013]], "relaxed_in": "r²SCAN+rVV10", "starting_structure": "a calculated one from the Alexandria database"}, "ground_state": {"method": "r²SCAN+rVV10", "program": "dft", "energy_above_hull_meV_per_atom": 6, "magnetic_order": "antiferromagnetic", "kind_of_order_is_decided_in_this_method": false}, "notes_on_the_results": {"notes": ["Every transition is moved up by 1.94 eV, which makes the least direct gap 2.88 eV, as in HSE06. That is also its band gap, to within 0.02 eV.", "The transition across r²SCAN+rVV10's least direct gap is weak: its Kane energy 2|p|²/m is 0.01 eV, as a mean over polarisations. The first transition at that point whose mean Kane energy is 1 eV or more lies 1.87 eV higher.", "Some polarisation reaches 1 per μm at 2.99 eV, but from 4.02 to 4.64 eV none does, and only at 4.77 eV do they all. The first polarisation lies nearly perpendicular to the bc plane and the last nearly perpendicular to the ab plane, 88° apart. In between, the strongest absorption falls back to 0.33 per μm, at 3.77 eV.", "Up to 10 eV, the mean ε₂, smoothed by 0.1 eV, has peaks of 6.7 at 5.6 eV and 7.5 at 8.8 eV.", "Sunlight (AM1.5G) offers 2.6 mA/cm² above the band gap of 2.87 eV, of which a film 500 nm thick on a mirror, with no reflection at its front, absorbs 1.2. With only the radiative loss of a perfect absorber with that gap, a film's efficiency would be 2.8%. That is as uncertain as the absorption near the edge.", "The shift exceeds the gap that it corrects, so the strength of the absorption near the edge is uncertain. Where that absorption is strong, the index is uncertain too, even at long wavelengths. In a magnet one shift for all transitions is crude, and those within an ion's own shell, which colour many such crystals, are missing. r²SCAN+rVV10 misplaces the f levels of Ce, so the transitions from or to them are unreliable.", "A weaker band lies below the main absorption, and the onset at 1 per μm may be either's.", "The remaining notes are on the crystal's structure and ground state.", "The magnetic order is undecided, since the lowest states are too close to rank with confidence.", "The gap depends on the order: in r²SCAN+rVV10 and on the same k-points, another state, with a net moment of 1.0 μB per formula unit, has a gap that is 0.07 eV narrower.", "Beside the open 4f shell of trivalent Ce, the gap in r²SCAN+rVV10 usually opens at the 4f levels, and one of this size was typically a third of HSE06's in our tests."]}, "run_times": {"this_property": ["HSE06 single point with band energies (16 atoms, 20 k-points, bands at 7 k-points, spin-polarised): 12 min on 16 vCPUs (AMD EPYC).", "r²SCAN+rVV10 single point with independent-particle optics, 2 runs (16 atoms, 80 k-points, spin-polarised): 1.7 min (1 k-point for the optics, 60 empty bands) and 50 min (122 empty bands, k·p interpolation between the k-points) on 16 vCPUs (Intel Xeon).", "Together these used 17 vCPU-hours."]}}